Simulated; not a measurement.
{"film": "amorphous In–Ga oxide (In:Ga = 1:1)", "defect": "an oxygen vacancy", "method": "Plane-wave PAW DFT in VASP 6.6.1, with the potentials In_d, Ga_d_GW, Zn, O and H, at 450 eV, in a periodic amorphous cell of about 72 metal atoms, made self-consistent at the one k-point (¼, ¼, ¼). Each run begins with a rough one in PBEsol, which in a charged cell gives a BRMIX warning, as it starts from neutral atoms. Every run is a single point at a structure that r²SCAN relaxed in our DFT code, in a cell that a learned potential had quenched. A defect's structure is a minimum from a search about one site. It needn't be the lowest there, nor its charge the stable one. The cell has one defect for about 100 O, and a uniform background cancels any charge. Its O are matched to the perfect film's by the least movement, which also names any vacant site, and a distance from the defect is from the nearest of that site and its H. r²SCAN and LAK are meta-GGAs, and HSE06 is a screened hybrid. A shift is a core electron's binding energy, as XPS sees it, less its element's mean in the perfect cell. An initial-state shift has no hole, and is that of the depth of r²SCAN's 1s level, for the metals too. A shift with the hole comes from the cost in total energy of taking an electron from one atom's O 1s, In 3d, Ga 2p or Zn 2p shell and out of the cell, while the valence electrons relax, without spin, and the atoms and the other core electrons are held. That cost less the 1s level's depth is set against its mean over eight O, or two atoms of that metal, drawn at random from the perfect cell, and the difference is added to the initial-state shift. A defect's cell is aligned with the perfect one on the levels of the half of the atoms that lie furthest from the defect. The atoms described are any hydroxyl's O, the nearest metal to any H on metal and, where electrons are trapped, the nearby metal or pair of metals whose spheres gain most s electrons in r²SCAN. Beside an H, those must also match the metals that hold the electrons in our DFT code. If that leaves no O or no metal, the most changed one is added, which is that within 4 Å whose 1s level the defect moves most, up or down. In, Ga and Zn count as bonded to O within 2.65, 2.35 and 2.5 Å, and to H within 2.45, 2.2 and 2.25, and H to O within 1.3.", "film's_making": "The film is modelled by 8 cubic, periodic and stoichiometric cells of 180 atoms, with no surface and no hydrogen of their own. A learned potential cooled each from a melt, at 10 K/ps from 1,900 to 700 K, at no pressure. r²SCAN relaxed the cells to zero pressure, though a cube keeps a shear stress of about 1 GPa, and aged them: it put a vacancy (neutral, and +2) or a proton at each O, or a hydride beside each metal atom, relaxed, undid that and relaxed again, and kept any form that was over 0.04 eV lower with no O–O or metal–metal bond. A wider search can still find lower ones. A sputtered or ALD film isn't made so, and its structure may differ.", "known_errors": "An initial-state shift can have the wrong sign beside a defect: in our first 450 or so defects, r²SCAN's hole added 0.4 to 1.0 eV at a hydroxyl, and took 0.3 to 1.0 eV from a metal with trapped electrons, 0.2 ± 0.1 from a hydride's metal and 0.1 ± 0.2 from an O beside a vacancy. Beside a charged defect that was alone, with no free carriers, the shifts would be roughly 0.2 eV higher for each positive charge and lower for each negative one, which can be 100% of them, and that isn't added. The few drawn atoms leave the zero of the shifts with a hole unsure by about 0.04 eV, or 8% of a shift of 0.5 eV. In five defects' cells, a cutoff of 600 eV or four k-points moved r²SCAN's shifts by at most 0.01 eV, or 2% of their mean size. Between gases, such shifts were within about 5% of those of PySCF with all electrons, though each metal had only two or three gases. No larger cell was tried, and no second code has repeated a film.", "lab_check": "Against hydroxyls' measured O 1s shifts in eight crystalline hydroxides and oxyhydroxides, r²SCAN's were 14% (0.16 eV) off on average, mostly too small, which passes our bar of 25%. LAK's and HSE06's were 12% off. In amorphous InGaZnO₄, ZnGa₂O₄ and ZnAl₂O₄, seven separations of O 1s from a metal's line, less the same in that metal's own oxide, were 92% (0.23 eV) off in r²SCAN, which misses that bar, though the sources themselves scatter by 0.1 to 0.3 eV. The shifts of metal–metal bonds in GaSe and InSe had the right sign and were 33% too small, but are too few for a test. No shift at a vacancy or a hydride was checked.", "series": "XPS shifts: oxygen vacancies in amorphous In–Ga oxide (In:Ga = 1:1)", "cell": {"name": "cell 4, site 163", "atoms_with_no_defect": "In36 Ga36 O108", "side_Å": 13.31, "film's_density_g/cm³": 6.02}, "charge": "+2", "metals_about_the_vacant_site_in_the_perfect_film": "In3", "atoms_within_4_Å_of_the_defect_or_described_below,_by_their_numbers_in_this_cell,_xyz_in_Å": "the vacant site: 0.00 0.00 0.00; O 163: -0.84 -1.43 -0.25; In 30: 1.02 -1.47 0.70; In 28: -2.32 0.13 0.07; In 20: 1.06 0.38 -2.16; O 176: 0.56 1.06 2.21; O 110: -0.92 1.26 -2.01; O 170: -1.52 2.12 0.55; O 167: 1.62 1.96 -0.91; O 136: 2.08 -1.31 -1.26; O 95: 2.79 -0.22 1.19; In 8: 2.27 1.87 1.12; Ga 50: -0.93 2.09 2.30; In 5: -0.17 3.16 -0.96; O 73: 0.60 -1.66 2.81; Ga 40: -1.85 -2.41 -1.65; O 96: -2.77 -0.69 2.01; O 125: -3.20 -1.14 -1.30; O 166: 0.27 -1.12 -3.48; Ga 49: 0.91 -0.03 3.66; O 157: 1.40 -3.48 0.81", "atoms": [{"line": "O 1s of atom 125", "is": "the most changed O within 4 Å", "neighbours_(and_how_many_O_each_metal_has)": "Ga at 1.87 Å (5 O), Ga at 1.89 Å (5 O), In at 2.07 Å (5 O)", "from_the_defect_Å": 3.64, "in_the_perfect_film": "Ga at 1.84 Å (4 O), Ga at 1.84 Å (4 O), In at 2.08 Å (5 O)", "moved_from_there_Å": 0.68, "initial-state_shift_in_r²SCAN_eV": -0.52, "of_which_the_change_from_the_perfect_film_eV": -0.73, "shift_with_the_hole_eV": {"r²SCAN": -0.4, "LAK": -0.43, "HSE06": -0.42}}, {"line": "In 3d of atom 30", "is": "the most changed metal within 4 Å", "neighbours": "O at 2.05, 2.09, 2.16, 2.22 and 2.23 Å; nearest metal In at 3.29 Å", "from_the_defect_Å": 1.92, "in_the_perfect_film": "O at 2.00, 2.06, 2.16, 2.27, 2.32 and 2.40 Å; nearest metal Ga at 3.22 Å", "moved_from_there_Å": 0.15, "initial-state_shift_in_r²SCAN_eV": 0.21, "of_which_the_change_from_the_perfect_film_eV": 0.57, "shift_with_the_hole_eV": {"r²SCAN": 0.16, "LAK": 0.18, "HSE06": 0.17}}], "other_atoms_within_4_Å": {"columns": "the atom (and its neighbours), its distance from the defect in Å, its initial-state shift in r²SCAN, and the change in that from the perfect film, in eV", "rows": ["O 163 (In2Ga, was In3Ga) 1.67 0.07 0.03", "In 28 (5 O) 2.32 -0.07 0.13", "In 20 (5 O, was 6 O) 2.44 0.05 0.41", "O 176 (InGa2) 2.51 0.61 0.44", "O 110 (In2Ga) 2.54 -0.21 0.28", "O 170 (In3Ga) 2.66 0.55 0.14", "O 167 (In4) 2.71 0.16 0.30", "O 136 (In4) 2.76 0.48 0.42", "O 95 (In4) 3.04 0.22 0.29", "In 8 (6 O) 3.15 -0.06 -0.01", "Ga 50 (4 O) 3.25 -0.11 0.10", "In 5 (7 O) 3.31 0.17 0.05", "O 73 (InGa2) 3.32 0.45 0.50", "Ga 40 (5 O, was 4 O) 3.46 0.05 -0.14", "O 96 (In3) 3.49 -0.16 0.09", "O 166 (In3Ga) 3.66 -0.37 0.04", "Ga 49 (4 O) 3.77 0.25 0.28", "O 157 (In3, was In3Ga) 3.84 -0.05 -0.10"]}, "initial-state_shifts_in_r²SCAN_of_the_cell's_107_O": {"mean_change_from_the_perfect_film_of_the_12_within_4_Å_eV": 0.14, "greatest_eV": {"here": 0.9, "at_the_same_sites_in_the_perfect_film": 0.99}, "number_over_+0.8_eV": {"here": 3, "at_the_same_sites_in_the_perfect_film": 1}}, "rough_addition_to_the_shifts_beside_the_defect_if_it_were_alone,_with_no_background_or_free_carriers,_as_a_point_charge_in_the_film's_calculated_static_permittivity_eV": 0.39, "mean_seconds_for_one_hole_on_16_vCPUs,_with_the_last_two_starting_from_r²SCAN's_orbitals": {"the start in PBEsol": 292, "r²SCAN": 464, "LAK": 595, "HSE06": 3091}, "run_times": ["r²SCAN ground state, with core levels and field gradients, in VASP, 2 runs (179 to 180 atoms): 631 to 800 s each on 16 vCPUs (AMD EPYC, Intel Xeon).", "single points with a core hole in r²SCAN, then LAK, then HSE06, in VASP, 2 runs (179 atoms): 4,354 to 4,533 s each on 16 vCPUs (AMD EPYC).", "LAK ground state, with core levels and field gradients, in VASP (179 atoms): 901 s on 16 vCPUs (AMD EPYC).", "HSE06 ground state, with core levels and field gradients, in VASP (179 atoms): 3,285 s on 16 vCPUs (AMD EPYC)."]}